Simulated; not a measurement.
{"formula": "K2CO3", "space_group": "C2/c", "property": "point defect", "of": {"defect": "Sr on K's site", "site": ["K", "4a", 0, 0, 0]}, "method": {"name": "r²SCAN supercell at one k-point, searched from several starting structures in PBEsol, corrected for its size, and set against HSE06's band edges", "program": "VASP 6.6.1, with our DFT code for the band edges and the permittivity, and pydefect 0.10.1 for the correction"}, "notes": ["Charges from +1 to −1 were calculated, in a supercell of 60 atoms whose images lie 9.5 Å apart. There, at one mean-value k-point, away from Γ, VASP relaxed twelve defect structures with PBEsol, and then, with r²SCAN, the best at each charge that the defect held. A relaxation stops, often at its first step in the second functional, once it is predicted to gain under 4 meV more in the first or 8 meV in the second, and that gain is counted. One that runs out of steps may have up to 50 meV left. The size correction (after Kumagai and Oba) uses a static permittivity of 5.9 to 7.9 by axis. Of two sites it is on the one that is lowest at a charge of +1, by 0.11 eV in PBEsol. Its other charges were started only there, and on another site its levels may differ.", "The remaining notes are on the crystal's structure and ground state.", "The gap in r²SCAN is typically 20 to 30% too narrow, by our tests."], "caution": "Some of these results are doubtful; see the notes after them.", "values": {"host_band_gap_eV": 5.79, "stable_charges": [1, 0], "further_charges_may_be_stable": true, "transition_levels": [{"charges": "+1/0", "above_valence_band_eV": null, "below_conduction_band_eV": null}], "formation_energy_with_fermi_level_at_valence_band_top_eV": {"+1": -2.96, "0": null, "-1": 7.69}, "formation_energy_with_fermi_level_in_mid_gap_eV": -0.06, "growth_for_these_energies": {"favours_the_defect": "most", "chemical_potentials_from_elements_at_0_K_eV": {"Sr": -2.77, "K": -0.96}, "in_equilibrium_with": ["elemental C", "solid SrO from the Materials Project", "solid SrCO₃ from the Materials Project"]}, "unpaired_electrons": {"+1": 0, "0": 1}}, "structure": {"cell": {"a": 5.592, "b": 10.033, "c": 6.752, "beta": 100.83}, "sites": [["K", "4a", 0, 0, 0], ["K", "4e", 0, 0.3344, 0.25], ["C", "4e", 0, 0.6681, 0.25], ["O", "4e", 0, 0.7969, 0.25], ["O", "8f", 0.1719, 0.3959, 0.6872]], "relaxed_in": "r²SCAN", "starting_structure": "a calculated one from the Materials Project"}, "ground_state": {"method": "r²SCAN", "program": "our DFT code", "energy_above_hull_meV_per_atom": 0, "magnetic_order": "none"}, "notes_on_the_results": {"notes": ["Aligned by the mean electrostatic potential, HSE06's valence-band top lies 0.89 eV below r²SCAN's, and its conduction-band bottom 0.31 eV above r²SCAN's, whose gap is 4.60 eV with the supercell's settings. Unless it is said below, a deep level stays put while those edges move, so its depth changes by that edge's shift.", "It isn't known whether the defect can turn negative.", "At a charge of +1, it has 6 O at 2.46 to 2.49 Å, where K had 6 O at 2.63 to 2.73 Å. At a charge of 0 the defect has the localised electron. 32% of its orbital is on one C, with 52% in all on three O nearby. The C's 3 bonds to O, of 1.29 Å, lengthen by 0.08 Å. The C moves 0.32 Å out of the plane of those three. Farther out, one K at 3.48 Å moves most, by 0.44 Å.", "The following capture's numbers are only for information, and aren't settled, since the energy of one of its two charges isn't. At a charge of 0 the defect can capture a hole from the valence-band top, which frees 4.03 eV. The atoms then move, by 4.4 amu^½ Å in mass-weighted distance, and give 2.50 eV to phonons, so the emission peaks at 1.53 eV. Of that relaxation, 0.46 eV is the correction for the cell's size, mostly for the ions' polarisation beyond it. The motion and its forces are only those within the cell. By the forces that set off that motion, the phonons' mean energy is 98 meV, and so the Huang–Rhys factor is 25. That makes the band 1.17 eV wide at half its height in the cold, and 1.19 eV at 300 K. The two states' parabolas cross 0.23 eV up, which is the classical barrier to capture without light. Any error in HSE06's gap passes into these energies.", "At a charge of −1 the extra electrons spread widely from each of the search's usual starting structures that settled in PBEsol, whose conduction band lies too low. So four distorted starting structures were relaxed again at a k-point where that band lies 0.77 eV higher. The lowest structure that kept those electrons localised was relaxed in r²SCAN at the usual k-point, and kept them there too.", "At a charge of 0 the electron is loosely trapped. In our tests such ones came out up to 1.1 eV deeper than in HSE06, so that charge's energy and levels aren't settled.", "These numbers aren't settled, and are only for information. With the Fermi level at the valence-band top, the formation energy came out at 1.07 eV at a charge of 0. A localised carrier's energy is from an orbital of the distorted cell without it, and moves with its band edge from r²SCAN to HSE06. Counted from the valence-band top, the runs put the level (+1/0) at 4.03 eV.", "O₂ is taken as no richer than at 1000 K and 1 bar, and all else is at 0 K. With the Fermi level less than 2.96 eV above the valence-band top its energy is below zero, so it would form until it had pushed the Fermi level back.", "Only the nearest neighbours are listed, so longer bonds may be left out. HSE06 often makes so wide a gap too narrow, by a few tenths of an eV or, in the widest, by over 2 eV, so levels may lie further from one edge or both than is given, and one just inside the true gap may be missed. The edges' error also passes into the formation energies of charged states, and of those with a shallow or localised carrier.", "Another form of this crystal is 2 meV per atom lower, so this one may be unstable to a distortion that this supercell can't hold."], "on_the_method": {"known_error": "Twenty donors' levels were 0.15 eV from measured ones on average, but the seven deeper than 0.1 eV were 0.4 off and the worst 1.4; formation energies were 0.5 eV off for Schottky and Frenkel pairs, nearly all in halides, and a like calculation of neutral oxygen vacancies was 0.8 eV off."}}, "run_times": {"this_property": ["Our DFT code, r²SCAN single point (12 atoms, 48 k-points): 5 s on 4 vCPUs (AMD EPYC).", "Our DFT code, HSE06 single point with band energies (12 atoms, 30 k-points, bands at 1 k-point): 27 s on 16 vCPUs (AMD EPYC).", "Our DFT code, r²SCAN single point with band energies (12 atoms, 108 k-points, bands at 4 k-points): 6 s on 4 vCPUs (AMD EPYC).", "Our DFT code, r²SCAN DFPT Γ-point phonons, permittivity and Born charges with their ground state (12 atoms, 48 k-points, further k-points of its own for the field's response): 20 s on 16 vCPUs (AMD EPYC).", "pydefect, finite-size charge corrections, 16 runs: 2 to 3 s each on 4 vCPUs, summing to 39 s.", "Its runs, timed or not, include those on the perfect crystal, and any on an element, but not those behind its hull of competing phases."]}}